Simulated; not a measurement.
{"formula": "MnAu", "space_group": "P4/mmm", "property": "magnetocrystalline anisotropy and orbital moments", "method": {"name": "r²SCAN with spin–orbit coupling, in the projected form, by second variation, summed by tetrahedra", "program": "dft", "known_error": "On 20 ferromagnetic metals in our tests, given their measured structures and orders, it had the measured easy direction for 16 and the anisotropy constant within a factor of two for 10, but another order can reverse its sign. r²SCAN has no unique form for spins that can tilt. On 60 random magnets with small cells, in the DFT code but with smearing, older PAW data and coarser k-meshes, the spin–orbit part in its multicollinear form, which we trust less, differed from the projected form's by a median of 21%, and had the other sign for 6. In the projected form, second variation came within 10% of self-consistent runs for 56 of the 58 of those that had both."}, "notes": ["These values belong to the calculated collinear order, which may well not be the real one, and another order would have others.", "In the calculated order, spins are opposed in all of the Mn–Mn pairs at 3.06 Å and in none at 3.28 Å. The real crystal's pattern can be another.", "With so heavy an element, second variation can be a third off a self-consistent result.", "The anisotropy is for 0 K, and includes the dipolar energy. We haven't tested the orbital moments against measurements.", "The remaining notes are on the crystal's structure and ground state.", "r²SCAN can give a metal moments that are too large, or that the real one lacks, and can choose the wrong order.", "r²SCAN's large moments on Mn made several metals' volumes over 5% too large in our tests."], "structure": {"cell": {"a": 3.279, "c": 3.061}, "sites": [["Mn", "1a", 0, 0, 0], ["Au", "1d", 0.5, 0.5, 0.5]], "relaxed_in": "r²SCAN", "starting_structure": "a calculated one from the Alexandria database"}, "values": {"anisotropy_constant_MJ_per_m3": -19.4, "anisotropy_energy_meV_per_magnetic_atom": -4.0, "easy_plane_at_right_angles_to": "c", "direction_is_clear_of_the_k_point_error": true, "orbital_moments_μB": {"spins along c": {"Mn": 0.011}, "spins along a": {"Mn": -0.009}}}, "ground_state": {"method": "r²SCAN", "program": "dft", "energy_above_hull_meV_per_atom": 0, "magnetic_order": "antiferromagnetic"}, "notes_on_the_results": {"notes": ["Spin–orbit coupling is added to the collinear state by second variation. In r²SCAN the spin moments within atomic spheres are Mn ±4.21 μB.", "The spins lie in the plane at right angles to c. Along c they cost 3.99 meV per magnetic atom more, so K = −19.43 MJ/m³, to within about 0.22 from the k-points and how they are summed.", "In meV per magnetic atom, the energy along a less that along c is made of −3.80 from spin–orbit coupling in second variation with smearing, +0.01 from removing the smearing and −0.20 from the dipolar fields between the atoms (without a sample's shape). Half the change in each element's spin–orbit energy is Mn +0.22, Au −3.75. That splits what two elements cause together equally between them, and would add up to the first part if second order were exact.", "Orbital moments are means over a site's atoms, projected on orthogonalised (Löwdin) atomic orbitals, in second variation, and positive where parallel to the atom's spin.", "The dipolar part is summed over the spin density of the run without spin–orbit coupling. It leaves out each atom's field on itself, taking an atom to be all the points that lie nearest to it.", "In its projected form, r²SCAN sees the spin density only along the direction that is being tested, so a tilt of the spins away from that direction has no exchange field.", "The finest k-mesh has 2,592 points. The directions' energies are summed on it by tetrahedra, which have no smearing but converge more slowly with the k-mesh. The density, the spin and orbital moments and the elements' shares have a Gaussian smearing of 0.1 eV. The PAW data and the cutoff, of 528 eV, are the defaults of the DFT code.", "The remaining notes are on the crystal's structure and ground state.", "The crystal's relaxation began in space group Pmma with 4 atoms in the primitive cell, and ended within 0.03 Å of the higher symmetry of space group P4/mmm."]}, "run_times": {"this_property": ["r²SCAN single point (8 atoms, 324 k-points, spin-polarised): 27 s on 4 vCPUs (Intel Xeon).", "NumPy and SciPy, dipolar sum over the spin density: 3 s on 4 vCPUs (Intel Xeon).", "r²SCAN single point with force-theorem magnetic anisotropy, continued from the converged state (8 atoms, 324 k-points, 2,592-point k-mesh for the non-self-consistent bands, spin-polarised): 3.9 min on 4 vCPUs (Intel Xeon).", "Together these used 18 vCPU-minutes."]}}